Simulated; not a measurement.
{"formula": "Mg3Cr2O8", "space_group": "C222_1", "property": "electronic permittivity and Born charges", "method": {"name": "HSE06 perturbation theory, with the ions held, on the structure from r²SCAN+U (U = 1 eV on Cr), in its magnetic order", "program": "dft", "known_error": "In our tests of HSE06 on 15 magnetic insulators, beside four in which it gave no value or didn't finish, the electronic permittivity was typically 6% from the measured one, and no crystal's mean error was much over 10%, except in two compounds of Eu, whose values were 20 and 51% too high."}, "notes": ["The indices and the reflectance, at normal incidence, hold well below the gap and above the vibrations, and the polarisability is by Clausius and Mossotti's relation. A single permittivity is a mean over directions, and the single index and the reflectance follow from the mean electronic permittivity. The principal indices are listed lowest first, and the birefringence is their spread.", "Tensors have x along a and y in the plane of a and b, and a Born tensor is that of the atom at its site's listed position, with a row for each direction of the field. An element's sites are numbered in the structure's order.", "The structure's stability wasn't tested in HSE06.", "The remaining notes are on the crystal's structure and ground state.", "The crystal's structure is within 0.1 Å of space group Cmce.", "r²SCAN+U can choose the wrong magnetic order, or give one to a crystal that really has none.", "With a U, an order of the d orbitals can distort a crystal far more than it really does."], "caution": "Some of these results are doubtful; see the notes after them.", "values": {"electronic_permittivity": 3.82, "refractive_index": 1.95, "principal_refractive_indices": [1.919, 1.969, 1.974], "birefringence": 0.055, "reflectance_below_the_gap": 0.104, "electronic_polarisability_Å3_per_formula_unit": 16.3, "electronic_permittivity_tensor": [[3.68, 0, 0], [0, 3.88, 0], [0, 0, 3.89]], "born_charges_e": [{"site": "Mg1", "mean": 2.56, "tensor": [[3.37, 0, 0], [0, 1.83, -0.39], [0, -0.77, 2.47]]}, {"site": "Mg2", "mean": 2.59, "tensor": [[2.13, 0, 0.73], [0, 3.08, 0], [-0.17, 0, 2.56]]}, {"site": "Mg3", "mean": 2.55, "tensor": [[1.98, 0, -0.79], [0, 3.07, 0], [0.13, 0, 2.61]]}, {"site": "Cr", "mean": 3.74, "tensor": [[3.38, 0.52, 0.06], [0.7, 3.65, -0.46], [-0.16, -0.3, 4.2]]}, {"site": "O1", "mean": -1.81, "tensor": [[-2.34, -0.02, -1.08], [-0.16, -1.04, 0.04], [-0.82, 0.25, -2.05]]}, {"site": "O2", "mean": -1.83, "tensor": [[-2.28, -0.18, -1.01], [-0.3, -1.03, -0.24], [-0.85, -0.09, -2.18]]}, {"site": "O3", "mean": -1.98, "tensor": [[-1.17, -0.16, 0], [-0.16, -3.14, -0.94], [-0.09, -1.49, -1.63]]}, {"site": "O4", "mean": -1.98, "tensor": [[-1.33, 0.15, -0.03], [0.08, -2.43, 1.05], [0.05, 1.33, -2.18]]}]}, "structure": {"cell": {"a": 6.042, "b": 11.382, "c": 8.222}, "sites": [["Mg", "4a", 0.2454, 0, 0], ["Mg", "4b", 0, 0.1376, 0.25], ["Mg", "4b", 0, 0.6334, 0.25], ["Cr", "8c", 0.2492, 0.3788, 0.1202], ["O", "8c", 0.0205, 0.3841, 0.0045], ["O", "8c", 0.0221, 0.1185, 0.5016], ["O", "8c", 0.2448, 0.2484, 0.7276], ["O", "8c", 0.2494, 0.0027, 0.2479]], "relaxed_in": "r²SCAN+U (U = 1 eV on Cr)", "starting_structure": "a guess, made by putting other elements into another crystal's structure, and relaxing or resizing it with learned potentials"}, "ground_state": {"method": "r²SCAN+U", "program": "dft", "energy_above_hull_meV_per_atom": 85, "magnetic_order": "ferromagnetic"}, "notes_on_the_results": {"notes": ["Where the gap without exact exchange is narrow or closed, as it is here, HSE06's electronic permittivity can be far off.", "The remaining notes are on the crystal's structure and ground state.", "The crystal's relaxation began in space group Cmce with 26 atoms in the primitive cell, and didn't keep that symmetry.", "In our tests on oxides of tetravalent or pentavalent Cr, so narrow a gap in r²SCAN with a U was typically a quarter of HSE06's. So it may be several times too narrow, though the only one that we could set against measurement was too wide."]}, "run_times": {"this_property": ["HSE06 single point (26 atoms, 36 k-points, spin-polarised): 9.3 min on 16 vCPUs (AMD EPYC).", "HSE06 DFPT permittivity and Born charges with their ground state (26 atoms, 36 k-points, further k-points of its own for the field's response, spin-polarised): 16 min on 32 vCPUs (Intel Xeon).", "Together these used 11 vCPU-hours."]}}